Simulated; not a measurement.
{"formula": "CaVF5", "space_group": "C2/c", "property": "refractive index and optical absorption", "method": {"name": "r²SCAN+U by independent particles, moved to HSE06's gap, without excitons, local fields, phonons or spin–orbit coupling", "program": "dft", "known_error": "We have no test on magnets, and in our tests on 54 other crystals with direct gaps over 1.2 eV, it missed the refractive index measured below the gap by 3% on average."}, "notes": ["In a magnet one shift for all transitions is crude, and those within an ion's own shell, which colour many such crystals, are missing.", "The onsets share the error of HSE06's gap. In our tests on 44 magnetic insulators of 3d metals, HSE06 missed the measured gap, mostly an edge of absorption, by 0.7 eV on average, and was usually too wide.", "Coordinates of k are in the reciprocal axes of the conventional cell.", "The remaining notes are on the crystal's structure and ground state.", "In our tests on five chlorides and bromides, the gap in r²SCAN with a U was up to 1.5 eV too narrow. We have tested no fluoride, whose gap may be several eV too narrow.", "r²SCAN+U can choose the wrong magnetic order, or give one to a crystal that really has none."], "caution": "Some of these results are doubtful; see the notes after them.", "structure": {"cell": {"a": 9.045, "b": 6.463, "c": 7.686, "beta": 115.29}, "sites": [["Ca", "4e", 0, 0.4536, 0.25], ["V", "4a", 0, 0, 0], ["F", "4e", 0, 0.0875, 0.25], ["F", "8f", 0.0119, 0.2956, 0.9686], ["F", "8f", 0.2304, 0.02, 0.6193]], "relaxed_in": "r²SCAN+U (U = 1 eV on V)", "starting_structure": "a calculated one from the Materials Project"}, "values": {"refractive_index_at_long_wavelengths": 1.46, "electronic_permittivity": 2.14, "refractive_index_at_589_nm": 1.47, "refractive_index_at_589_nm_by_polarisation": {"along c": 1.44, "along b": 1.48, "perpendicular to the bc plane": 1.5}, "birefringence_at_long_wavelengths": 0.062, "birefringence_at_589_nm": 0.066, "abbe_number": 69, "onset_of_direct_absorption_at_1_per_μm_eV": 6.29, "onset_above_band_gap_eV": 2.62, "onset_of_direct_absorption_at_10_per_μm_eV": 6.34, "direct_absorption_at_589_nm_per_μm": 0, "efficiency_of_an_ideal_solar_cell_0.5_μm_thick_by_direct_absorption_percent": 0.1}, "ground_state": {"method": "r²SCAN+U", "program": "dft", "energy_above_hull_meV_per_atom": 0, "magnetic_order": "antiferromagnetic"}, "notes_on_the_results": {"notes": ["Every transition is moved up by 1.79 eV, which makes the least direct gap 3.66 eV, as in HSE06. That is also its band gap.", "The transition across r²SCAN+U's least direct gap, at the zone-boundary point k = (0.5, 0.5, 0), is forbidden or nearly so: its Kane energy 2|p|²/m is under 0.01 eV. No transition at that point up to 3.0 eV higher has a mean Kane energy of 1 eV.", "Direct absorption that is under 1 per μm, but can still matter in a thick piece, begins at the least direct gap of 3.66 eV.", "Some polarisation reaches 1 per μm at 4.95 eV, but from 4.97 to 5.88 eV none does, and only at 7.12 eV do they all. The first polarisation lies at 43° from a and the last perpendicular to the bc plane, 17° apart. In between, the strongest absorption falls back to 0.00 per μm, at 5.12 eV.", "Up to 11 eV, the mean ε₂, smoothed, has peaks of 0.16 at 6.4 eV, 1.1 at 7.5 eV, 0.98 at 8.8 eV and 2.1 at 10.1 eV.", "A weaker band lies below the main absorption, and the onset at 1 per μm may be either's."]}, "run_times": {"this_property": ["HSE06 single point with band energies (14 atoms, 45 k-points, bands at 6 k-points, spin-polarised): 64 s on 16 vCPUs (AMD EPYC).", "r²SCAN+U single point with independent-particle optics, 2 runs (14 atoms, 196 k-points, spin-polarised): 48 s (1 k-point for the optics, 41 empty bands) and 15 min (64 empty bands) on 16 vCPUs (AMD EPYC).", "Together these used 4.5 vCPU-hours."]}}